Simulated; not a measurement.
{"formula": "ZnF2", "space_group": "P4_2/mnm", "property": "a structure, formation energy and energy above competing phases from up to four learned potentials", "method": {"name": "a look by learned potentials, starting from the crystal as relaxed in r²SCAN", "program": "UPET 0.3.1; MACE 0.3.16; ASE 3.30", "run_in": "the learned potential PET-MAD", "as_run": ["Learned potentials relaxed the crystal again, with its symmetry kept, so the structure and all values here come from their relaxations and not from DFT's. They give no moments and no gap. This is PET-MAD's structure."], "in_general": "Up to four learned potentials, and not DFT, relax the crystal, its elements and its likeliest competing phases: PET-MAD 1.6 and PET-OMATPES, which learned r²SCAN, and PET-OMat and MACE-MPA-0, which learned PBE. The first that suits it gives the values. None has dispersion or tells magnetic orders apart. For nine in ten dense, nonmagnetic crystals, volume was within 1% of r²SCAN's, and energy above competing phases within 25 meV per atom. ASE relaxes each structure, and our own scripts compare their energies. A gas is taken as a solid, with a fixed correction to r²SCAN's gas in the potentials that learned that functional."}, "notes": ["potential | learned from | space group | volume (Å³ per atom) | formation energy (eV per atom) | height above the lowest mixture (meV per atom) | height above the formula's lowest other listed structure (meV per atom)", "Fixed settings of the potentials' relaxations of a crystal and its competing phases, unless a run says otherwise: BFGS moves the atoms and the cell together, in steps of up to 0.15 Å, until the forces are under 0.003 eV/Å or ten energies in a row lie within 0.04 meV per atom. It stops after 300 steps, or fewer in a cell of over 20 atoms, and has then settled only if its energy moved by under 2 meV per atom in the last fifth of those steps."], "structure": {"cell": {"a": 4.704, "c": 3.126}, "sites": [["Zn", "2a", 0, 0, 0], ["F", "4f", 0.3032, 0.3032, 0]], "relaxed_in": "r²SCAN", "starting_structure": "a measured one from the Crystallography Open Database"}, "values": {"volume_in_a_learned_potential_at_its_own_relaxed_structure_in_Å³_per_atom": 11.53, "formation_energy_in_a_learned_potential_at_its_own_relaxed_structures_in_eV_per_atom": -2.613, "energy_above_competing_phases_in_a_learned_potential_at_its_own_relaxed_structures_in_meV_per_atom": -2581}, "notes_on_the_results": {"notes": ["Learned potentials relaxed the crystal again, with its symmetry kept, so the structure and all values here come from their relaxations and not from DFT's. They give no moments and no gap. This is PET-MAD's structure.", "Relaxed ZnF₂: space group P4_2/mnm, 6 atoms in the primitive cell, 11.53 Å³ per atom, 4.96 g/cm³", "{\"group\": \"P4_2/mnm\", \"cell\": {\"a\": 4.702, \"c\": 3.13}, \"sites\": [[\"Zn\", \"2a\", 0, 0, 0], [\"F\", \"4f\", 0.3035, 0.3035, 0]]}", "Neighbours: Zn has 6 F (2 at 2.02 and 4 at 2.04 Å) [ZnF₆ octahedron, angles 80 to 100°]. F has 3 Zn (1 at 2.02 and 2 at 2.04 Å). The shortest Zn–Zn distance is 3.13 Å.", "PET-MAD | r²SCAN | P4_2/mnm | 11.53 | −2.613 | −2581 | −1", "PET-OMATPES | r²SCAN | P4_2/mnm | 11.56 | −2.581 | −2549 | −2", "PET-OMat | PBE | P4_2/mnm | 12.23 | −2.294 | −2294 | −5", "MACE-MPA-0 | PBE | P4_2/mnm | 12.28 | −2.293 | −2293 | −6", "Each potential's energies are on its own scale. It relaxed the elements too, and the listed phase that was likeliest to compete: one other structure of this formula. In PET-MAD the energy above these competing phases is −2581 meV per atom, which is the height above the mixture. The crystal lies within 5 meV per atom of the lowest other listed structure in that potential, which counts as a tie.", "In PET-MAD and PET-OMATPES, the lowest mixture is 67% elemental F (based on a solid in space group Cmce, relaxed from C2/c) and 33% elemental Zn (space group P6_3/mmc), by atoms. In PET-OMat, it is 67% elemental F (based on a solid in space group C2/m, relaxed from C2/c) and 33% elemental Zn (space group P6_3/mmc), by atoms. In MACE-MPA-0, it is 67% elemental F (based on a solid in space group C2/c) and 33% elemental Zn (space group P6_3/mmc), by atoms. In each potential, the formula's lowest other listed structure is ZnF₂ (from the Materials Project, space group Pbcn).", "Relaxing the crystal took 6 steps in PET-MAD, 5 steps in PET-OMATPES (from PET-MAD's result), 11 steps in PET-OMat and 11 steps in MACE-MPA-0."]}, "run_times": {"this_calculation": ["The learned potentials MACE-MPA-0, PET-MAD, PET-OMat and PET-OMATPES, relaxation in each, 6 runs: from 25 s (2 atoms) to 1.8 min (12 atoms) on 4 vCPUs (AMD EPYC), summing to 6.2 min."]}}